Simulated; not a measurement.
{"formula": "LiInS2", "space_group": "Pna2_1", "property": "relaxed structure and ground state", "method": {"name": "MS2", "program": "VASP 6.6.1", "in_general": "The crystal is relaxed with density functional theory in VASP, a plane-wave PAW code, using MS2, a meta-GGA functional, with spin. DFT starts from a learned potential's guess (PET-MAD or PET-OMat) where that lies near the starting structure, and from the starting structure too where the guess goes far. A few collinear magnetic orders are tried wherever a moment survives, and the relaxation keeps the starting symmetry unless such an order lowers it. All this is at 0 K, for perfectly ordered crystals, without zero-point energy, spin–orbit coupling, a Hubbard U or long-range dispersion forces. VASP gives the energies, forces and stresses, and our own optimiser moves the atoms and the cell, with the stress corrected for the finite cutoff. In our tests, runs on one structure settled in states up to 0.17 eV per atom apart, and volumes were up to 8% too small."}, "values": {"volume_Å3_per_atom": 22.67, "density_g_per_cm3": 3.4, "formation_energy_eV_per_atom": -1.01, "band_gap_eV": 2.66, "least_direct_gap_eV": 2.66, "magnetic_order": "none"}, "structure": {"cell": {"a": 6.915, "b": 8.058, "c": 6.511}, "sites": [["Li", "4a", 0.0848, 0.1244, 0], ["In", "4a", 0.0813, 0.6257, 0.0018], ["S", "4a", 0.0824, 0.6289, 0.3826], ["S", "4a", 0.0823, 0.1218, 0.3734]], "relaxed_in": "MS2", "starting_structure": "a measured one from the Crystallography Open Database", "before_relaxation": {"space_group": "Pna2_1", "cell": {"a": 6.887, "b": 8.05, "c": 6.474}, "sites": [["Li", "4a", 0.0912, 0.1121, 0], ["In", "4a", 0.0805, 0.6256, 0.0119], ["S", "4a", 0.0802, 0.6296, 0.3923], ["S", "4a", 0.0842, 0.1263, 0.3862]]}}, "measured": ["Measured at an unlisted temperature: a = 6.887 Å, b = 8.050 Å and c = 6.474 Å (Doklady Akademii Nauk SSSR 280, 398, 1985; COD 1508502). The relaxed volume is 1.1% larger. In the measured cell, the relaxed fractional coordinates put every atom within 0.13 Å of its measured place."], "notes_on_the_results": {"notes": ["Relaxed LiInS₂: space group Pna2_1, 16 atoms in the primitive cell, 22.67 Å³ per atom, 3.40 g/cm³", "Neighbours: Li has 4 S (1 at 2.42, 2 at 2.43 and 1 at 2.44 Å) [LiS₄ tetrahedron]. In has 4 S (3 at 2.47 and 1 at 2.48 Å) [InS₄ tetrahedron]. S1 has 2 Li at 2.42 and 2.43 Å and 2 In at 2.47 and 2.48 Å. S2 has 2 Li at 2.43 and 2.44 Å and 2 In at 2.47 Å. The shortest Li–In distance is 3.98 Å, In–In 4.00 Å and Li–Li 4.00 Å.", "Formation energy: −1.010 eV per atom, from bcc Li (space group Im-3m), tetragonal In (space group I4/mmm) and orthorhombic S₈ (space group Fddd).", "Magnetism: no moments survive from a start with parallel spins.", "Band gap (MS2): 2.66 eV, direct, at Γ."]}, "run_times": {"this_calculation": ["VASP, MS2 single point (16 atoms, 3×3×3 k-mesh, spin-polarised, light settings): 7.8 min on 4 vCPUs (AMD EPYC).", "VASP, MS2 single point (16 atoms, 72 k-points): 3.0 min on 16 vCPUs (AMD EPYC).", "The learned potential PET-OMat, finite-difference Hessian to precondition DFT's relaxation (16 atoms): 9 s on 4 vCPUs (Intel Xeon).", "VASP, MS2 relaxation (16 atoms, 3×3×3 k-mesh, 3 steps): 4.8 min on 16 vCPUs (AMD EPYC).", "VASP, MS2 single point with band energies (16 atoms, 36 k-points, bands at 70 k-points): 8.2 min on 16 vCPUs (AMD EPYC).", "Together these used 4.8 vCPU-hours."]}}